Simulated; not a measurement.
{"formula": "SrMnTa2N4", "space_group": "Cmcm", "property": "electric field gradients and quadrupole couplings", "method": {"name": "r²SCAN", "program": "dft", "known_error": "In our tests on 74 crystals, none a known magnet or with a U, 83 quadrupole couplings lay typically 10% from the measured ones, but small ones can be far off, and in four salts with nearly degenerate d orbitals Fe's Mössbauer splittings were mostly 1.6 to 3 times too large."}, "notes": ["The gradients are for atoms at rest. Vzz is the tensor's principal value of largest size. A coupling is the size of eQVzz/h, for the isotope's tabulated quadrupole moment Q (Stone, IAEA, INDC(NDS)-0833, 2021). A site's number counts its element's sites in the structure's order.", "Spin–orbit coupling is left out, which can move the gradients at and beside Ta. In our tests it moved some heavy elements' by next to nothing, and Bi's in Bi₂Se₃ by over half.", "The gradients are those of the magnetic state, whose order, uneven filling of the orbitals or slight distortion can give a site a gradient or an asymmetry that the structure's symmetry forbids. Where it makes a site's atoms differ, the largest is given. An NQR line leaves out the hyperfine field of that order, which would split it.", "The remaining notes are on the crystal's structure and ground state.", "r²SCAN can give a metal moments that are too large, or that the real one lacks, and can choose the wrong order."], "caution": "Some of these results are doubtful; see the notes after them.", "values": {"sites": {"Sr": {"Vzz_1e21_V_per_m2": -5.64, "asymmetry": 0.64, "isotope": "87Sr", "quadrupole_coupling_size_MHz": 41.6, "highest_NQR_line_MHz": 6.7}, "Mn": {"Vzz_1e21_V_per_m2": -2.98, "asymmetry": 0.51, "Vzz_axis": "towards a neighbouring N", "isotope": "55Mn", "quadrupole_coupling_size_MHz": 23.8, "highest_NQR_line_MHz": 6.81}, "Ta": {"Vzz_1e21_V_per_m2": -14.3, "asymmetry": 0.14, "isotope": "181Ta", "quadrupole_coupling_size_MHz": 1097, "highest_NQR_line_MHz": 235}, "N1": {"Vzz_1e21_V_per_m2": 1.46, "asymmetry": 0.28, "isotope": "14N", "quadrupole_coupling_size_MHz": 0.721, "highest_NQR_line_MHz": 0.592}, "N2": {"Vzz_1e21_V_per_m2": -1.46, "asymmetry": 0.91, "isotope": "14N", "quadrupole_coupling_size_MHz": 0.723, "highest_NQR_line_MHz": 0.707}, "N3": {"Vzz_1e21_V_per_m2": -1.3, "asymmetry": 0.17, "isotope": "14N", "quadrupole_coupling_size_MHz": 0.642, "highest_NQR_line_MHz": 0.508}}}, "structure": {"cell": {"a": 3.193, "b": 10.921, "c": 10.943}, "sites": [["Sr", "4c", 0, 0.1013, 0.25], ["Mn", "4c", 0, 0.8315, 0.25], ["Ta", "8f", 0, 0.3705, 0.0479], ["N", "4a", 0, 0, 0], ["N", "4c", 0, 0.4287, 0.25], ["N", "8f", 0, 0.2686, 0.6057]], "relaxed_in": "r²SCAN", "starting_structure": "a calculated one from the Alexandria database"}, "ground_state": {"method": "r²SCAN", "program": "dft", "energy_above_hull_meV_per_atom": 115, "magnetic_order": "antiferromagnetic"}, "notes_on_the_results": {"notes": ["By Löwdin's projections, Mn's d orbitals hold 5.60 electrons, and dxy + dx²−y² − (dxz + dyz)/2 − dz² is −0.12, with z along the axis of Vzz. These counts move charge from anions to cations, so they compare only between sites with like neighbours, and to about 0.03 electron. A positive imbalance makes Vzz more positive, but uneven p orbitals, which aren't counted, often outweigh it.", "At Sr, Ta, N1, N2 and N3, a coarser mesh of k-points may change the gradient by up to a quarter, or by 0.04 × 10²¹ V/m² where it is small.", "Where the asymmetry is near 1, Vzz's sign and axis say little.", "The remaining notes are on the crystal's structure and ground state.", "In its magnetic order, a distortion strains the crystal by up to 0.4% and shifts atoms by up to 0.06 Å, which is averaged out in the structure that is given.", "The ground state's bands, in r²SCAN, touch or overlap only slightly, and that functional can close a real gap."]}, "run_times": {"this_property": ["r²SCAN single point with electric field gradients, 2 runs (32 atoms, spin-polarised): 98 s (140 k-points) and 3.6 min (252 k-points) on 16 vCPUs (Intel Xeon).", "r²SCAN single point (32 atoms, 288 k-points, spin-polarised): 4.1 min on 16 vCPUs (Intel Xeon).", "Together these used 2.5 vCPU-hours."]}}